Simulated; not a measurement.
{"defect": "Y in place of Hf", "place": "0.7 Å into the amorphous HfO₂ from interface 1, amorphous InGaZn₄O₇ under amorphous HfO₂", "stack": "amorphous HfO₂ on amorphous InGaZn₄O₇", "series": ["an impurity on one Hf site of amorphous HfO₂ (at atom Hf175) in a stack of amorphous HfO₂ on amorphous InGaZn₄O₇, by its element"], "model": "The clean cell has 263 atoms and is 11.0 × 11.0 Å in the plane. It repeats 14 Å of amorphous InGaZn₄O₇ and 12 Å of amorphous HfO₂, with no vacuum. The periodic stack has 14 Å of amorphous InGaZn₄O₇ and 12 Å of amorphous HfO₂, with two abrupt interfaces and no hydrogen. Both glasses were melted and quenched together, with walls to keep their cations from mixing, on the learned potential NEP89, and then annealed on the learned potential PET-MAD, while a restraint kept the layers from polarising along the normal. This one was chosen from 10 that r²SCAN relaxed, by their energies, gaps, built-in fields and odd coordinations. r²SCAN aged it by keeping whichever of 560 local disturbances lowered it, and relaxed its atoms and its period at a fixed area. It is one model of many possible local structures.", "method": "Plane-wave PAW DFT in our DFT code, with waves that fade out about a cutoff of 510 eV and end at 561, the one k-point (¼, ¼, ¼) and 0.01 eV of Gaussian smearing. The meta-GGA r²SCAN and the screened hybrid HSE06 each relaxed all the atoms, at a fixed lattice. The learned potential PET-MAD, which knows no charge, relaxed 44 starts near this site and proposed 13 forms. Rough neutral single points, and then the relaxed states' orbitals, suggested which charges could be stable with the Fermi level between about 0.0 and 4.1 eV on HSE06's scale below. No charge past ±4 was tried, nor past ±2 in a cell that differs from the clean one only by an O atom or an added H. r²SCAN relaxed the likeliest forms, and some that were built by rule, with the charge +1, 0 or −1. In each charge that it held, it also relaxed any new form among the lowest two that another learned potential found from those forms and 32 or more distortions. That search had two rounds, whose starts and forms are counted together, repeats included. The second had more and other distortions, and handed up to twice as many forms to r²SCAN. HSE06 relaxed the lowest of them and further starts, with the charge +1, 0 or −1. Each charge's lowest state was then solved again, in every functional, with a free spin and a search for lower electronic states. A charge counts only if it stays at the defect. Its periodic images are removed by this study's own solution of Komsa and Pasquarello's model, with a Gaussian charge and a fitted dipole between layers of calculated permittivity, lined up at the far atoms. As a check, HSE06 relaxed each state again in a cell of twice the area, without that search. A layer's band edges are calculated apart, in the same functional on a k-mesh, and lined up by the potential at its inner atoms. They are the bulk material's, and lack a thin layer's confinement, though a monolayer's are those of the lone sheet. A crystal's have r²SCAN's shift from spin–orbit coupling, which nothing else has, and a glass's lie in the tails of its bands. No energy has vibrations or temperature.", "known_errors": "Against 10 measured levels of dangling bonds at Si and SiC under SiO₂, HSE06 was 0.58 eV off on average (28% of the gap). That failed our check, as it did no better between like cases than predicting no change. On Si its +1/0 levels were on average 0.31 eV too low (28%), and its 0/−1 levels 0.13 eV too high (12%). On SiC those of a C adatom over a second-layer C, which may not be the measured centre, were 2.01 eV too high (62%). Against 46 measured levels of main-group defects in bulk crystals, placed in the middle of such stacks' channels, HSE06 gave a value for 43, and was 0.13 eV off on average (7% of the gap). That missed our marks, but beat predicting no change between like cases. Against 24 measured levels of transition metals placed likewise, HSE06 was 0.18 eV off on average (13% of the gap). That passed our check. Against 9 measured levels in insulators, which are less surely assigned, HSE06 gave a value for 7, and was 0.54 eV off on average (8% of the insulator's calculated gap), mostly too low. That missed our marks, but beat predicting no change between like cases. Against 36 measured valence offsets at insulators, HSE06 was 0.73 eV off on average (36% of their size), mostly too low. That missed our marks, but beat predicting no change between like cases. HSE06's isotropic hyperfine couplings were a median of 22% from 9 measured ones. That missed our marks, but beat predicting no change between like cases. A 4×4 k-mesh moved r²SCAN's formation energies of seven defects by up to 0.03 eV (about 1%) in a stack on Si that is 12 Å wide, and a Si vacancy's by 0.18 eV (about 5%) in one of 11 Å. The search for forms had one round unless the method says two, and it can miss a lower one, above all in a glass. After one round, a harder search put some charge over 0.1 eV lower in r²SCAN in 18 of 70 random defects, by 0.55 eV on average (19% of those formation energies) and up to 1.3. After two, a third round did so in 8 of 50 others, by 0.47 eV on average (23% of those formation energies) and up to 1.0. A state with fewer than two unpaired electrons had our DFT code's light search for lower electronic states, and its standard one lowered none of 180 such states. In 139 defects, VASP's r²SCAN levels on the same structures differed by 0.02 eV on average (0.8% of the first layer's HSE06 gap).", "notes": ["In HSE06's charge +1 the stack's own anions have bonded to each other (O210–O213), which takes two holes. A level that makes such a bond may be the stack's own, and the search reaches it beside only some defects.", "The defect may have further levels in its own layer's wider gap, since a charge whose orbital lies in the bands of amorphous InGaZn₄O₇ can't be kept on it here.", "In HSE06 the valence band of amorphous HfO₂ reaches into the gap of amorphous InGaZn₄O₇, to 0.28 eV, so a level or a Fermi level under that lies in that band."], "conventions": "Edges, levels and orbitals count from each functional's own valence edge of amorphous InGaZn₄O₇, where that layer comes nearest to the defect. A formation energy has the Fermi level there, and exchanges atoms with hcp Y and hcp Hf. A solid element has its r²SCAN structure, a dense k-mesh, and no spin unless it's Cr, Mn, Fe, Co or Ni. A hybrid's energy for a metal is a doubtful zero, as the program often warned there of an unstable state, and its search lowered Co and Ni by 0.1 to 0.3 eV an atom. Atoms keep their numbers in the clean stack. The near atoms' places count from the defect's centre, with z across the layers. Each is at its periodic image nearest that, so a bond may cross the cell's edge. An IAO charge is an atom's charge in our DFT code's intrinsic atomic orbitals. A distortion includes any shift of whole layers against each other, which so small a cell can exaggerate.", "the_site_in_the_clean_stack_in_HSE06": {"atoms": [{"atom": "Hf175", "bonds_angstrom": ["O 1.939", "O 1.977", "O 2.015", "O 2.046", "O 2.187"], "iao_charge": 1.47}]}, "band_edges_eV": {"HSE06": {"amorphous InGaZn₄O₇": {"valence": 0.0, "conduction": 2.47}, "amorphous HfO₂": {"valence": 0.28, "conduction": 5.83}}, "HISS": {"amorphous InGaZn₄O₇": {"valence": 0.0, "conduction": 3.4}, "amorphous HfO₂": {"valence": 0.32, "conduction": 6.68}}, "TASK": {"amorphous InGaZn₄O₇": {"valence": 0.0, "conduction": 2.25}, "amorphous HfO₂": {"valence": 0.09, "conduction": 5.41}}, "r²SCAN": {"amorphous InGaZn₄O₇": {"valence": 0.0, "conduction": 1.32}, "amorphous HfO₂": {"valence": 0.14, "conduction": 4.58}}}, "lowest held charges as the Fermi level rises through the gap of amorphous InGaZn₄O₇": {"HSE06": ["+1", "−1"], "HISS": ["+1", "−1"], "TASK": ["+1", "0", "−1"], "r²SCAN": ["+1", "0", "−1"]}, "charge_transition_levels": [{"charges": "+1/0", "eV": {"HSE06": 1.72, "TASK": 0.64, "r²SCAN": 0.61}, "against amorphous InGaZn₄O₇": {"in the gap": ["HSE06", "TASK", "r²SCAN"]}, "in_HSE06": {"both_charges_can_be_the_lowest": false, "mass_weighted_distortion_angstrom_root_u": 9.4, "note": "The two charges differ in their bonds, so the distortion and any relaxation energy include that rebonding, which may have a barrier.", "from the edges of amorphous InGaZn₄O₇, eV": {"over_valence": 1.72, "under_conduction": 0.76}, "from the edges of amorphous HfO₂, eV": {"over_valence": 1.44, "under_conduction": 4.11}, "eV in a cell of twice the area": 1.76}}, {"charges": "+1/−1", "eV": {"HSE06": 1.65, "HISS": 2.17, "TASK": 0.64, "r²SCAN": 0.7}, "against amorphous InGaZn₄O₇": {"in the gap": ["HSE06", "HISS", "TASK", "r²SCAN"]}, "in_HSE06": {"both_charges_can_be_the_lowest": true, "mass_weighted_distortion_angstrom_root_u": 12.6, "note": "The two charges differ in their bonds, so the distortion and any relaxation energy include that rebonding, which may have a barrier.", "from the edges of amorphous InGaZn₄O₇, eV": {"over_valence": 1.65, "under_conduction": 0.82}, "from the edges of amorphous HfO₂, eV": {"over_valence": 1.38, "under_conduction": 4.18}, "eV in a cell of twice the area": 1.69}}, {"charges": "0/−1", "eV": {"HSE06": 1.59, "TASK": 0.64, "r²SCAN": 0.79}, "against amorphous InGaZn₄O₇": {"in the gap": ["HSE06", "TASK", "r²SCAN"]}, "in_HSE06": {"both_charges_can_be_the_lowest": false, "mass_weighted_distortion_angstrom_root_u": 5.7, "note": "The two charges differ in their bonds, so the distortion and any relaxation energy include that rebonding, which may have a barrier.", "from the edges of amorphous InGaZn₄O₇, eV": {"over_valence": 1.59, "under_conduction": 0.88}, "from the edges of amorphous HfO₂, eV": {"over_valence": 1.32, "under_conduction": 4.24}, "at the fixed atoms of charge −1": {"vertical_level_eV": 0.31, "relaxation_energy_eV": 1.28}, "eV in a cell of twice the area": 1.61}}], "U = E(q+1) + E(q−1) − 2E(q), in eV, by q": {"0": {"HSE06": -0.13, "TASK": 0.0, "r²SCAN": 0.18}}, "charge_states": [{"charge": "+1", "formation_energy_eV": {"HSE06": 0.28, "HISS": -0.19, "r²SCAN": 1.3}, "in_HSE06": {"net_spin_moment_mu_B": 0, "atoms": [{"atom": "Y264", "bonds_angstrom": {"O236": 2.101, "O243": 2.144, "O195": 2.236, "O210": 2.264, "O220": 2.315, "O131": 2.763}, "iao_charge": 1.2}, {"atom": "Zn37", "bonds_angstrom": {"O137": 1.971, "O117": 1.985, "O220": 1.992, "O127": 2.038}, "bond_angles_degrees": [97.8, 103.8, 107.5, 108.3, 113.9, 124.2], "iao_charge": 1.48, "iao_charge_in_the_clean_stack": 1.5}, {"atom": "O210", "bonds_angstrom": {"O213": 1.465, "Hf182": 2.096, "Y264": 2.264}, "bond_angles_degrees": [71.8, 138.2, 142.6], "iao_charge": -0.41, "iao_charge_in_the_clean_stack": -0.84}, {"atom": "Hf181", "bonds_angstrom": {"O233": 1.975, "O258": 1.992, "O82": 2.039, "O72": 2.045, "O212": 2.16, "O237": 2.514}, "iao_charge": 1.5, "iao_charge_in_the_clean_stack": 1.53}, {"atom": "O251", "bonds_angstrom": {"Hf159": 2.103, "Hf172": 2.182, "Hf161": 2.327}, "bond_angles_degrees": [94.0, 105.2, 154.3], "iao_charge": -0.82, "iao_charge_in_the_clean_stack": -0.84}], "new_bonds_angstrom": {"O131–Y264": 2.76, "Hf181–O237": 2.51, "O195–Y264": 2.24, "O210–O213": 1.46, "O210–Y264": 2.26, "O220–Y264": 2.32, "O236–Y264": 2.1, "O243–Y264": 2.14}, "broken_bonds_angstrom": {"Zn37–O210": 3.5, "Hf181–O251": 2.88}, "largest_move_of_a_host_atom_angstrom": {"within 5 Å": 1.11, "beyond": 0.33}, "included_correction_for_periodic_images_eV": 0.04, "near_atoms_angstrom": {"Y264": [-0.03, -0.04, 0.01], "O236": [-1.08, 1.72, -0.47], "O243": [1.95, 0.45, -0.66], "O195": [0.85, 0.79, 1.89], "O210": [0.13, -1.66, 1.59], "O220": [-0.02, -1.05, -2.07], "O131": [-2.56, -1.15, 0.17], "Zn36": [1.69, -0.13, -2.59], "Zn37": [-0.02, -3.0, -1.64], "Zn24": [-0.43, 2.7, -2.06], "Hf158": [-0.21, -0.25, 3.45], "Zn35": [-1.25, -0.17, -3.28], "O213": [0.94, -1.94, 2.77], "O139": [-1.82, 0.82, 2.99], "Zn29": [2.45, 2.28, -1.46], "O190": [2.78, -1.82, -1.62], "Hf150": [2.39, 2.05, 2.01], "O68": [1.26, 1.83, -3.0], "O117": [0.99, -3.81, -0.14], "Hf182": [0.21, -3.74, 1.83], "O127": [-1.86, -3.74, -1.17], "O137": [0.63, -3.98, -3.22], "Hf172": [-2.54, 2.42, 4.14], "O251": [-0.94, 3.91, 4.1], "O233": [-0.54, -4.53, 3.61], "Hf159": [0.7, 2.98, 5.04], "Hf161": [-1.96, 5.2, 2.46], "O258": [1.3, -3.2, 5.42], "O72": [-1.25, -3.31, 5.98], "Hf181": [0.08, -4.77, 5.46], "O82": [1.61, 4.88, 5.62], "O212": [-1.13, 5.26, 6.97], "O237": [0.57, -4.02, 7.81]}}, "change of HSE06's formation energy in a cell of twice the area, eV": -0.02, "higher_forms_without_the_electronic_search": {"r²SCAN": [{"eV_higher": 0.52, "net_spin_moment_mu_B": 0, "new_bonds_angstrom": {"Zn50–O111": 2.16, "O117–O210": 1.47, "O131–Y264": 2.67, "O195–Y264": 2.23, "O210–Y264": 2.54, "O213–Y264": 2.57, "O220–Y264": 2.43, "O236–Y264": 2.22, "O243–Y264": 2.18}, "broken_bonds_angstrom": {"Ga9–O241": 2.62, "Zn37–O117": 2.89}}]}}, {"charge": "0", "formation_energy_eV": {"HSE06": 2.0, "r²SCAN": 1.91}, "in_HSE06": {"net_spin_moment_mu_B": 1, "atoms": [{"atom": "Y264", "bonds_angstrom": {"O236": 2.127, "O210": 2.139, "O243": 2.152, "O195": 2.241, "O220": 2.333, "O131": 2.893}, "iao_charge": 1.18}, {"atom": "O213", "bonds_angstrom": {"Hf182": 2.11, "Hf158": 2.135}, "bond_angles_degrees": [109.6], "iao_charge": -0.53, "iao_charge_in_the_clean_stack": -0.74}, {"atom": "Zn37", "bonds_angstrom": {"O117": 1.981, "O137": 1.991, "O220": 1.998, "O127": 2.027}, "bond_angles_degrees": [100.0, 105.0, 105.1, 106.4, 114.0, 124.6], "iao_charge": 1.49, "iao_charge_in_the_clean_stack": 1.5}, {"atom": "O210", "bonds_angstrom": {"Hf182": 2.028, "Y264": 2.139, "Hf158": 2.195}, "bond_angles_degrees": [102.4, 110.4, 146.1], "iao_charge": -0.69, "iao_charge_in_the_clean_stack": -0.84}, {"atom": "Hf150", "bonds_angstrom": {"O195": 1.976, "O80": 2.027, "O191": 2.053, "O239": 2.069, "O245": 2.237, "O234": 2.544}, "iao_charge": 1.54, "iao_charge_in_the_clean_stack": 1.57}, {"atom": "O196", "bonds_angstrom": {"Hf159": 2.072, "Hf163": 2.085, "Hf158": 2.164}, "bond_angles_degrees": [107.8, 122.9, 128.6], "iao_charge": -0.77, "iao_charge_in_the_clean_stack": -0.8}], "new_bonds_angstrom": {"O131–Y264": 2.89, "Hf158–O210": 2.19, "O195–Y264": 2.24, "O210–Y264": 2.14, "O220–Y264": 2.33, "O236–Y264": 2.13, "O243–Y264": 2.15}, "broken_bonds_angstrom": {"Zn37–O210": 3.41, "Hf150–O196": 2.87}, "largest_move_of_a_host_atom_angstrom": {"within 5 Å": 1.04, "beyond": 0.22}, "hirshfeld_spins": {"O213": 0.68, "O210": 0.24}, "hyperfine_couplings_MHz": [{"atom": "O213", "isotope": "O-17", "isotropic": -45.0, "principal_values": [-277.2, 70.0, 72.1]}, {"atom": "O210", "isotope": "O-17", "isotropic": -50.7, "principal_values": [-136.3, -8.3, -7.5]}, {"atom": "O258", "isotope": "O-17", "isotropic": -19.5, "principal_values": [-40.1, -9.3, -9.2]}, {"atom": "Hf182", "isotope": "Hf-177", "isotropic": -25.4, "principal_values": [-25.7, -25.5, -25.1]}], "included_correction_for_periodic_images_eV": 0.0, "near_atoms_angstrom": {"Y264": [0.0, 0.0, 0.0], "O236": [-1.1, 1.77, -0.44], "O210": [-0.06, -1.53, 1.49], "O243": [1.98, 0.49, -0.68], "O195": [0.92, 0.82, 1.87], "O220": [-0.01, -1.02, -2.1], "O131": [-2.65, -1.15, 0.12], "Zn36": [1.7, -0.08, -2.6], "Zn37": [-0.03, -2.95, -1.61], "Hf158": [-0.12, -0.37, 3.35], "Zn24": [-0.45, 2.76, -2.03], "Zn35": [-1.25, -0.13, -3.28], "O139": [-1.76, 0.82, 2.99], "O190": [2.79, -1.81, -1.62], "Zn29": [2.45, 2.35, -1.47], "O68": [1.24, 1.87, -3.0], "Hf150": [2.43, 2.08, 1.98], "O191": [2.07, 3.18, 0.28], "O117": [0.98, -3.74, -0.1], "Hf182": [0.2, -3.5, 1.89], "O213": [1.07, -2.14, 3.25], "O127": [-1.88, -3.69, -1.22], "O245": [4.16, 1.16, 0.89], "O196": [1.2, 1.03, 4.34], "O137": [0.6, -3.95, -3.22], "O80": [1.93, 3.53, 3.3], "O239": [3.83, 1.52, 3.4], "Hf159": [0.78, 2.92, 5.06], "Hf163": [3.11, 0.51, 5.0], "O234": [4.26, 3.85, 1.92]}}, "change of HSE06's formation energy in a cell of twice the area, eV": 0.03, "higher_forms_without_the_electronic_search": {"r²SCAN": [{"eV_higher": 0.51, "net_spin_moment_mu_B": 1, "new_bonds_angstrom": {"O131–Y264": 2.69, "O195–Y264": 2.21, "O210–Y264": 2.18, "O220–Y264": 2.35, "O236–Y264": 2.14, "O243–Y264": 2.17}}]}}, {"charge": "−1", "formation_energy_eV": {"HSE06": 3.59, "HISS": 4.15, "r²SCAN": 2.7}, "in_HSE06": {"net_spin_moment_mu_B": 0, "atoms": [{"atom": "Y264", "bonds_angstrom": {"O210": 2.083, "O236": 2.123, "O243": 2.159, "O195": 2.235, "O220": 2.345}, "iao_charge": 1.15}, {"atom": "Zn37", "bonds_angstrom": {"O117": 1.976, "O220": 2.009, "O137": 2.012, "O127": 2.023}, "bond_angles_degrees": [100.7, 102.9, 104.3, 106.6, 114.1, 126.0], "iao_charge": 1.49, "iao_charge_in_the_clean_stack": 1.5}, {"atom": "O210", "bonds_angstrom": {"Hf182": 2.045, "Y264": 2.083, "Hf158": 2.182}, "bond_angles_degrees": [97.0, 104.0, 142.3], "iao_charge": -0.77, "iao_charge_in_the_clean_stack": -0.84}, {"atom": "Hf150", "bonds_angstrom": {"O195": 1.975, "O80": 2.029, "O191": 2.055, "O239": 2.072, "O245": 2.236, "O234": 2.509}, "iao_charge": 1.53, "iao_charge_in_the_clean_stack": 1.57}, {"atom": "O196", "bonds_angstrom": {"Hf159": 2.062, "Hf163": 2.075, "Hf158": 2.183}, "bond_angles_degrees": [108.6, 119.6, 131.2], "iao_charge": -0.77, "iao_charge_in_the_clean_stack": -0.8}], "new_bonds_angstrom": {"Hf158–O210": 2.18, "O195–Y264": 2.24, "O210–Y264": 2.08, "O220–Y264": 2.35, "O236–Y264": 2.12, "O243–Y264": 2.16}, "broken_bonds_angstrom": {"Zn37–O210": 3.32, "Hf150–O196": 2.88}, "largest_move_of_a_host_atom_angstrom": {"within 5 Å": 1.02, "beyond": 0.21}, "included_correction_for_periodic_images_eV": -0.01, "near_atoms_angstrom": {"Y264": [0.02, 0.05, -0.02], "O210": [-0.35, -1.44, 1.39], "O236": [-1.1, 1.8, -0.46], "O243": [2.0, 0.52, -0.72], "O195": [1.01, 0.78, 1.85], "O220": [-0.01, -0.99, -2.12], "O131": [-2.74, -1.18, 0.06], "Zn36": [1.69, -0.05, -2.62], "Zn37": [-0.01, -2.92, -1.57], "Hf158": [-0.03, -0.45, 3.31], "Zn24": [-0.47, 2.81, -2.03], "Zn35": [-1.25, -0.1, -3.29], "O139": [-1.75, 0.79, 2.98], "O190": [2.74, -1.8, -1.61], "Zn29": [2.45, 2.38, -1.47], "O68": [1.25, 1.91, -3.02], "Hf150": [2.47, 2.1, 1.96], "O117": [1.0, -3.69, -0.05], "O191": [2.08, 3.21, 0.27], "Hf182": [0.27, -3.3, 1.97], "O127": [-1.85, -3.69, -1.23], "O245": [4.18, 1.17, 0.87], "O196": [1.22, 1.03, 4.32], "O137": [0.6, -3.9, -3.21], "O80": [1.95, 3.53, 3.3], "O239": [3.86, 1.51, 3.38], "Hf159": [0.78, 2.91, 5.04], "Hf163": [3.11, 0.49, 4.98], "O234": [4.27, 3.85, 1.91]}}, "change of HSE06's formation energy in a cell of twice the area, eV": 0.05, "higher_forms_without_the_electronic_search": {"HSE06": [{"eV_higher": 0.07, "net_spin_moment_mu_B": 0, "new_bonds_angstrom": {"Zn59–O122": 2.28, "O131–Y264": 2.88, "O195–Y264": 2.21, "O210–Y264": 2.07, "O220–Y264": 2.35, "O236–Y264": 2.15, "O243–Y264": 2.15}}], "r²SCAN": [{"eV_higher": 0.09, "net_spin_moment_mu_B": 0, "new_bonds_angstrom": {"O131–Y264": 2.91, "O195–Y264": 2.23, "O210–Y264": 2.08, "O220–Y264": 2.38, "O236–Y264": 2.15, "O243–Y264": 2.16}}]}}], "to_add_to_HSE06's_formation_energies_eV": {"with Hf from amorphous HfO₂ that is in equilibrium with the element O": -10.39}, "charges_tried_and_not_held": {"HISS": {"0": "the charge or a change of bonds went elsewhere in the stack"}}, "agreement_of_the_functionals": {"values_of_U_of_one_sign": "0 of 1", "formation_energies_of_one_sign": "2 of 3"}, "run_times": ["r²SCAN relaxation in our DFT code, 12 runs (263 atoms): 108 to 1,192 s each on 16 vCPUs (AMD EPYC, Intel Xeon, Intel Xeon 6975P-C).", "search of the defect's forms with the learned potential PET-MAD, 2 runs (263 atoms): 322 to 405 s each on 16 vCPUs (AMD EPYC).", "r²SCAN single point with a search for lower states in our DFT code, 4 runs (263 atoms): 173 to 657 s each on 32 vCPUs (AMD EPYC, Intel Xeon).", "r²SCAN rough single points on the proposed forms in our DFT code, 4 runs (263 atoms): 165 to 1,432 s each on 16 vCPUs (AMD EPYC, Intel Xeon).", "relaxations with a learned potential, and not DFT, 6 runs (263 atoms): 7 to 17 s each on one shared H100.", "HSE06 relaxation in our DFT code, 2 runs (263 to 526 atoms): 42 to 44 s each on one H200.", "HSE06 single point with a search for lower states in our DFT code, 4 runs (263 atoms): 1,211 to 1,543 s each on 32 vCPUs (AMD EPYC).", "HSE06 relaxation in our DFT code, 5 runs (263 atoms): 526 to 1,722 s each on 32 vCPUs (AMD EPYC, Intel Xeon).", "HISS single point with a search for lower states in our DFT code, 3 runs (263 atoms): 81 to 94 s each on one H100.", "HISS single point with a search for lower states in our DFT code (263 atoms): 1,617 s on 32 vCPUs (AMD EPYC).", "TASK single point with a search for lower states in our DFT code, 3 runs (263 atoms): 19 to 21 s each on one H100.", "TASK single point with a search for lower states in our DFT code (263 atoms): 174 s on 32 vCPUs (AMD EPYC).", "HSE06 single point with a search for lower states in our DFT code (263 atoms): 114 s on one H100.", "r²SCAN relaxation in our DFT code (263 atoms): 19 s on one H100.", "HSE06 relaxation in our DFT code, 3 runs (526 atoms): 85 to 238 s each on one H100."]}